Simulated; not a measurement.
{"formula": "Np", "space_group": "Pnma", "property": "surface energy and work function", "of": {"face": "(0 1 0)", "termination": "Np, with Np at 2.32 Å beneath it as cut"}, "method": {"name": "r²SCAN on a slab", "program": "dft", "known_error": "In our r²SCAN tests, work functions were 0.2 eV too low on average and up to 0.7 (37 faces of 16 crystals), and five elements' mean surface energies within 21% of measurement; compounds' are untested."}, "notes": ["The slab has no spin, so any moment that Np would take up at the face is left out.", "The surface stress is rough: in our test on one face of a metal, it went from 0.8 to 1.9 N/m with the mesh and the thickness.", "The cut breaks 51.0 Np–Np (2.57 to 3.54 Å) bonds per nm², for the two new faces together.", "The slab is bare and stoichiometric. A learned potential (PET-OMat) chose its cut and starting positions, from which r²SCAN relaxed it. A reconstruction may have been missed, and no other thickness was tried.", "The values leave out spin–orbit coupling.", "The remaining notes are on the crystal's structure and ground state.", "DFT can miss strong correlation in the 5f bands of neptunium, so the real states at the Fermi level may be quite different."], "caution": "The crystal's structure or ground state is in some doubt; see the notes after the results.", "structure": {"cell": {"a": 6.581, "b": 4.632, "c": 4.769}, "sites": [["Np", "4c", 0.0491, 0.25, 0.2234], ["Np", "4c", 0.319, 0.25, 0.8704]], "relaxed_in": "r²SCAN", "starting_structure": "a measured one from the Crystallography Open Database", "slab": {"atoms": 24, "thickness_A": 13.9, "surface_cell": {"a": 4.77, "b": 6.58, "gamma": 90.0}}}, "values": {"surface_energy_J_per_m2": 2.03, "work_function_eV": 3.6, "tensile_surface_stress_averaged_over_directions_N_per_m": 1.9, "outer_atoms_move_out_from_slab_middle_A": {"Np": -0.04}}, "ground_state": {"method": "r²SCAN", "program": "dft", "energy_above_hull_meV_per_atom": 0, "magnetic_order": "none"}, "notes_on_the_results": {"notes": ["The remaining notes are on the crystal's structure and ground state.", "Its volume ends 5% smaller than in the measured structure from which it began, which is beyond the usual error."]}, "run_times": {"this_property": ["The learned potential PET-OMat, first guess at the structure, which DFT may not use (8 atoms): 9 s on 4 vCPUs (AMD EPYC).", "The learned potential PET-OMat, screening and relaxations of candidate slabs, 4 runs (at most 112 atoms): from 28 s (1 face) to 3.0 min (13 faces) on 16 vCPUs (AMD EPYC), summing to 4.8 min.", "r²SCAN relaxation in a fixed cell, 4 runs (cell with vacuum): from 9.0 min (24 atoms, 48 k-points, 8 steps) to 39 min (32 atoms, 32 k-points, 10 steps) on 16 vCPUs (AMD EPYC), summing to 67 min.", "r²SCAN single point, 8 runs: from 49 s (8 atoms, 1,440 k-points) to 17 min (32 atoms, 72 k-points, cell with vacuum) on 16 vCPUs (AMD EPYC), summing to 35 min.", "Together these used 28 vCPU-hours.", "These runs were for 4 cuts of its faces together."]}}